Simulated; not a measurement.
{"case": "O as an interstitial at the interface of NiSi₂(110) on Si(110)", "method": "The results below are calculated by density functional theory, and not measured. Each follows the name of its functional. The learned potential PET-MAD relaxed 202 starting structures. From its lowest, the roomiest holes and displacements of the best, r²SCAN in our DFT code (PAW, 500 eV, Gaussian smearing of 0.1 eV) relaxed 30 to 0.02 eV/Å on a shifted 3×3 k-mesh, and gave the listed sites' values on 6×5. The slab has a dipole correction. Its two ends are held, at the distance that PET-MAD's relaxation or else the clean cell gave, unless r²SCAN's stress across it was over 0.3 GPa and so reset that. HSE06, also in our DFT code, ran on the whole cell at r²SCAN's structures. Its value is its difference from r²SCAN on 4×3, added to r²SCAN's. Taking that on 3×3 instead moves the energies and shifts that are given by up to 0.01 eV. For 4 of HSE06's sites our DFT code warned that a state with a gap or unpaired electrons might lie lower, which wasn't pursued. Band edges are the bulk crystal's in the same functional, placed in the cell by the potential at its atoms. For the lower density, only each region's lowest site, and any undistorted rival of a distorted one, were relaxed again by r²SCAN in a wider cell, with spin where they had it and values on 3×3. The meshes leave a change of under about 0.03 eV between the densities unresolved. A site has spin only where a moment is given. Nothing has spin–orbit coupling.", "check_against_measurements": "This method failed its check against measurements: r²SCAN missed 14 segregation and partition energies at silicides and germanides by 0.46 eV (root mean square), against 0.28 eV for guessing zero, though nearly all of those rest on one study each and about half weren't at equilibrium. Its shifts at the lowest site missed 22 measured changes in the effective barrier, mostly at unknown densities of dopant, by 0.26 eV, against 0.29 eV for guessing no change, and had the right sign for only 11 of the 15 that were 0.1 eV or more. No measurement tested the segregation energy from the semiconductor's interior, which site is lowest, the barriers themselves, or any value in HSE06 or at the lower density.", "numerical_checks": "In 24 cases at contacts, r²SCAN single points in VASP came within 0.08 eV of our DFT code's for one segregation energy each and any shift, and a finer k-mesh moved those by up to 0.04 eV. A longer search found no lower site for that energy but for a form of Se in Si that only a dense sheet can take. A slab thinner by a fifth moved four dopants' energies at one contact by up to 0.07 eV from the semiconductor's interior and 0.13 eV from the metal's.", "limits": "This is one ordered interface at 0 K, with one dopant atom in each cell. It has no steps, dislocations, vacancies, clusters or second phases, which can dominate a real sample, and nothing tests whether so much of the dopant would dissolve.", "interface": "Calculated figures here are r²SCAN's, unless another method is named. NiSi₂ (fluorite type, space group Fm-3m, with a = 5.39 Å before straining) is laid with its (110) face on Si(110), and its [0 0 1] direction along the semiconductor's [0 0 1]. The semiconductor has r²SCAN's own lattice, and the contact is strained to fit it, by +1.1% both along that direction and across it. That leaves it under a mean tension of 2.0 GPa, which a relaxed film lacks. That stress lowers a dopant's energy inside the contact by about 0.06 eV for each 5 Å³ that it adds, and does the opposite for one that shrinks the crystal. The Si ends in a plane of 6 Si. The next plane has 6 Si and 3 Ni, and the one over it 6 Si and 3 Ni. The bonds from the semiconductor to the contact, up to 1.2 times the sum of the covalent radii, are 6 Si–Si of 2.37 to 2.61 Å and 3 Si–Ni of 2.37 Å. The slab has 29 Å of the semiconductor under 15 Å of the contact. The contact's far face is held on the strained crystal's sites, and is bare. Hydrogen closes every bond of the semiconductor's far face. The learned potential PET-MAD searched over where each crystal ends and how the two lie, with single atoms of Ni and Si added or removed, and r²SCAN relaxed 10 of its lowest structures. The lowest of those was taken. Short anneals with that potential then found no lower arrangement of the same atoms. The search may have missed a lower structure, and kept only abrupt ones, so any mixing or further reaction of the two crystals is left out. The structure wasn't compared with a measured one.", "definitions": "The segregation energy is that of the cell with O on the lowest site found at the interface, less that with it on the lowest found in one side's interior, both as an interstitial. It is negative where the dopant prefers the interface, which reaches from about 3.9 Å under the boundary to 3.8 Å over it. The boundary is the height at which Si, below, meets NiSi₂. The energies in sites count from that lowest site at the interface. Every cell is neutral and has one dopant, so in an interior too the dopants form a sheet. Its carriers can pass to the other side, 1 to 2 nm away, so that reference isn't a bulk crystal's at a set Fermi level. The shift is the doped cell's barrier for electrons less the clean cell's, from the electrostatic potential at the deep atoms of each side, so that it includes any band bending in the first 1 to 2 nm. The barrier for holes changes by as much the other way. A barrier lies between the Fermi level and a band edge of bulk Si, and is negative where the Fermi level is in that band. O was also tried in place of Ni or Si, with DFT only where the potential put that near the lowest. Sites that replace different atoms are compared at the chemical potentials that the crystals Si and NiSi₂ set.", "dopant_density_in_1e14_per_cm2": 1.59, "segregation_energy_eV": {"from the interior of Si": {"r2SCAN": -0.04, "HSE06": -0.04}, "from the interior of NiSi₂": {"r2SCAN": -1.62, "HSE06": -1.55}}, "electron_barrier_shift_eV": {"r2SCAN": -0.04, "HSE06": -0.06}, "lowest_site_at_the_interface": {"relaxed_in": "r2SCAN", "place": "the interface", "sort": "as an interstitial", "height_over_the_boundary_A": -3.8, "neighbours": "2 Si at 1.62 Å"}, "partition_energy_eV": {"inside NiSi₂ less inside Si": {"r2SCAN": 1.58, "HSE06": 1.51}}, "barriers_eV": {"r2SCAN": {"clean": {"for electrons": 0.33, "for holes": 0.45}, "doped": {"for electrons": 0.29, "for holes": 0.49}}, "HSE06": {"clean": {"for electrons": 0.46, "for holes": 0.69}, "doped": {"for electrons": 0.4, "for holes": 0.75}}}, "at_a_lower_density_in_r2SCAN": {"dopant_density_in_1e14_per_cm2": 0.8, "segregation_energy_eV": {"from the interior of Si": -0.04, "from the interior of NiSi₂": -1.49}, "electron_barrier_shift_eV": -0.02, "neighbours_at_the_interface": "2 Si at 1.62 Å"}, "sites": [{"relaxed_in": "r2SCAN", "place": "the interior of Si", "sort": "as an interstitial", "height_over_the_boundary_A": -13.5, "neighbours": "2 Si at 1.61 Å", "counts_as_the_interface": false, "energy_eV": {"r2SCAN": 0.04, "HSE06": 0.04}}, {"relaxed_in": "r2SCAN", "place": "the interface", "sort": "as an interstitial", "height_over_the_boundary_A": -3.8, "neighbours": "2 Si at 1.62 Å", "counts_as_the_interface": true, "energy_eV": {"r2SCAN": 0.0, "HSE06": 0.0}, "electron_barrier_shift_eV": {"r2SCAN": -0.04, "HSE06": -0.06}}, {"relaxed_in": "r2SCAN", "place": "the interface", "sort": "as an interstitial", "height_over_the_boundary_A": -1.8, "neighbours": "2 Si at 1.61 to 1.62 Å", "counts_as_the_interface": true, "energy_eV": {"r2SCAN": 0.05}, "electron_barrier_shift_eV": {"r2SCAN": -0.04}}, {"relaxed_in": "r2SCAN", "place": "the interface", "sort": "as an interstitial", "height_over_the_boundary_A": -1.4, "neighbours": "2 Si at 1.64 to 1.65 Å", "counts_as_the_interface": true, "energy_eV": {"r2SCAN": 0.05}, "electron_barrier_shift_eV": {"r2SCAN": 0.01}}, {"relaxed_in": "r2SCAN", "place": "the interface", "sort": "as an interstitial", "height_over_the_boundary_A": 0.2, "neighbours": "3 Si at 1.73 to 1.82 Å", "counts_as_the_interface": true, "energy_eV": {"r2SCAN": 0.03, "HSE06": -0.04}, "electron_barrier_shift_eV": {"r2SCAN": 0.04, "HSE06": 0.04}}, {"relaxed_in": "r2SCAN", "place": "the interior of NiSi₂", "sort": "as an interstitial", "height_over_the_boundary_A": 7.4, "neighbours": "2 Si at 1.67 Å and 1 Ni at 1.92 Å", "counts_as_the_interface": false, "energy_eV": {"r2SCAN": 1.62, "HSE06": 1.55}}, {"relaxed_in": "r2SCAN", "place": "the interior of NiSi₂", "sort": "as an interstitial", "height_over_the_boundary_A": 8.5, "neighbours": "2 Si at 1.67 Å and 1 Ni at 1.90 Å", "counts_as_the_interface": false, "energy_eV": {"r2SCAN": 1.65}}], "change_in_an_electrons_potential_energy": {"about": "In r²SCAN, with the dopant on that lowest site: the median over the other atoms in slices of 4 Å, against the deep atoms of Si.", "height_over_the_boundary_A": [-29, -25, -21, -17, -14, -10, -6, -2, 2, 6, 9, 13, 16], "eV": [0.0, 0.0, 0.0, 0.0, 0.0, 0.0, -0.01, 0.02, 0.03, 0.04, 0.04, 0.04, 0.04]}, "structures": {"about": "Cartesian positions in Å, both relaxed in r²SCAN. The doped one has the lowest site at the interface, and began from PET-MAD's relaxed structure. Atoms count from 1.", "cell": [[3.8496, 5.4442, 0.0], [-7.6993, 5.4442, 0.0], [0.0, 0.0, 60.1069]], "boundary_z": 37.58, "held_atoms": [1, 2, 3, 4, 13, 14, 15, 16, 25, 26, 27, 28, 37, 38, 39, 40, 41, 42, 142, 143, 144, 145, 146, 147, 160, 161, 162, 163, 164, 165, 178, 179, 180, 181, 182, 183], "clean": ["Si -1.930 8.170 7.656", "Si -3.856 4.066 7.655", "Si -3.855 5.438 9.564", "Si -1.930 6.798 9.565", "Si -1.926 8.160 11.488", "Si -3.850 4.078 11.488", "Si -3.847 5.438 13.412", "Si -1.922 6.801 13.412", "Si -1.918 8.161 15.338", "Si -3.843 4.079 15.338", "Si -3.839 5.440 17.263", "Si -1.914 6.802 17.264", "Si 1.919 2.726 7.656", "Si -3.855 9.510 7.656", "Si 3.844 5.438 9.565", "Si -5.780 6.798 9.564", "Si 1.924 2.716 11.488", "Si -3.850 9.522 11.488", "Si 3.852 5.438 13.412", "Si -5.771 6.801 13.412", "Si 1.932 2.717 15.338", "Si -3.843 9.523 15.338", "Si 3.860 5.440 17.263", "Si -5.764 6.802 17.264", "Si -1.930 2.726 7.655", "Si -0.006 4.066 7.656", "Si -0.006 5.438 9.565", "Si 1.919 6.797 9.564", "Si -1.926 2.715 11.487", "Si -0.001 4.077 11.488", "Si 0.003 5.438 13.412", "Si 1.928 6.801 13.412", "Si -1.918 2.717 15.337", "Si 0.007 4.079 15.338", "Si 0.011 5.440 17.263", "Si 1.936 6.802 17.263", "H -1.930 7.302 6.440", "H -3.857 4.933 6.439", "H -5.780 7.303 6.439", "H -3.855 10.377 6.439", "H -1.929 1.858 6.439", "H -0.006 4.934 6.439", "Si -1.910 8.162 19.189", "Si -3.835 4.080 19.189", "Si -3.831 5.441 21.114", "Si -1.906 6.803 21.115", "Si -1.902 8.164 23.040", "Si -3.827 4.082 23.039", "Si -3.823 5.442 24.963", "Si -1.898 6.805 24.966", "Si -1.895 8.165 26.892", "Si -3.819 4.083 26.888", "Si -3.815 5.444 28.812", "Si -1.890 6.806 28.819", "Si -1.886 8.167 30.746", "Si -3.811 4.084 30.735", "Si 1.939 2.718 19.189", "Si -3.835 9.525 19.189", "Si 3.868 5.441 21.114", "Si -5.756 6.803 21.115", "Si 1.947 2.720 23.040", "Si -3.827 9.526 23.039", "Si 3.876 5.442 24.964", "Si -5.748 6.805 24.966", "Si 1.955 2.721 26.892", "Si -3.819 9.527 26.888", "Si 3.884 5.444 28.812", "Si -5.740 6.806 28.819", "Si 1.963 2.723 30.746", "Si -3.811 9.528 30.735", "Si -1.910 2.718 19.189", "Si 0.015 4.080 19.189", "Si 0.019 5.441 21.114", "Si 1.944 6.803 21.115", "Si -1.902 2.720 23.040", "Si 0.023 4.082 23.039", "Si 0.026 5.442 24.964", "Si 1.951 6.805 24.966", "Si -1.895 2.721 26.892", "Si 0.030 4.083 26.888", "Si 0.034 5.444 28.812", "Si 1.959 6.806 28.819", "Si -1.886 2.723 30.746", "Si 0.039 4.084 30.735", "Si -3.807 5.452 32.651", "Si -1.882 6.806 32.673", "Si -1.878 8.170 34.596", "Si -3.802 4.075 34.555", "Si -3.806 5.462 36.470", "Si -1.880 6.888 36.571", "Si -3.816 4.119 38.434", "Ni -1.894 8.180 38.553", "Si -3.820 6.965 38.587", "Ni -3.821 5.501 40.384", "Si -5.748 4.171 40.319", "Si -5.744 6.857 40.415", "Ni -1.900 8.260 42.276", "Si -3.824 6.905 42.245", "Si -3.822 9.593 42.256", "Si 3.893 5.452 32.651", "Si -5.732 6.806 32.673", "Si 1.972 2.726 34.596", "Si -3.802 9.519 34.555", "Si 0.044 0.018 36.470", "Si -5.730 6.888 36.571", "Si -3.816 9.563 38.434", "Ni 1.956 2.736 38.553", "Si 0.030 1.521 38.587", "Ni 0.028 0.057 40.383", "Si 1.951 4.171 40.319", "Si -1.894 1.413 40.415", "Ni 1.950 2.816 42.276", "Si 0.026 1.461 42.245", "Si 0.027 4.149 42.256", "Si 0.043 5.452 32.651", "Si 1.968 6.806 32.673", "Si -1.878 2.726 34.596", "Si 0.047 4.075 34.555", "Si 0.044 5.462 36.470", "Si -1.880 1.443 36.571", "Si 0.034 4.119 38.434", "Ni -1.894 2.736 38.553", "Si 0.030 6.965 38.587", "Ni 0.028 5.501 40.384", "Si -1.898 4.171 40.319", "Si -1.894 6.857 40.415", "Ni -1.900 2.816 42.276", "Si 0.026 6.905 42.245", "Si -3.822 4.149 42.256", "Ni 0.026 5.546 44.134", "Si -1.899 4.193 44.146", "Si -1.896 6.887 44.160", "Ni -1.894 2.823 46.050", "Si 0.030 6.910 46.032", "Si -3.815 4.171 46.030", "Ni 0.039 5.539 47.912", "Si -1.888 4.186 47.941", "Si -1.884 6.889 47.935", "Ni -1.880 2.807 49.835", "Si 0.043 6.892 49.826", "Si -3.804 4.172 49.820", "Ni 0.048 5.527 51.719", "Si -1.877 4.179 51.719", "Si -1.877 6.875 51.719", "Ni -1.876 2.805 53.607", "Si 0.049 6.901 53.607", "Si -3.801 4.153 53.607", "Ni 0.026 0.102 44.134", "Si 1.950 4.193 44.146", "Si -1.896 1.443 44.160", "Ni 1.956 2.823 46.050", "Si 0.030 1.466 46.032", "Si 0.034 4.171 46.030", "Ni 0.039 0.095 47.912", "Si 1.962 4.186 47.941", "Si -1.884 1.445 47.935", "Ni 1.969 2.807 49.835", "Si 0.043 1.447 49.826", "Si 0.045 4.173 49.820", "Ni 0.048 0.083 51.719", "Si 1.972 4.179 51.719", "Si -1.877 1.431 51.719", "Ni 1.974 2.805 53.607", "Si 0.049 1.457 53.607", "Si 0.049 4.153 53.607", "Ni -3.823 5.546 44.134", "Si -5.749 4.193 44.146", "Si -5.745 6.887 44.160", "Ni -1.894 8.267 46.050", "Si -3.820 6.910 46.032", "Si -3.815 9.616 46.030", "Ni -3.811 5.539 47.912", "Si -5.737 4.186 47.941", "Si -5.733 6.889 47.935", "Ni -1.880 8.252 49.835", "Si -3.806 6.892 49.826", "Si -3.804 9.617 49.820", "Ni -3.802 5.527 51.719", "Si -5.727 4.179 51.719", "Si -5.727 6.875 51.719", "Ni -1.876 8.249 53.607", "Si -3.801 6.901 53.607", "Si -3.801 9.598 53.607"], "doped": ["Si -1.930 8.170 7.498", "Si -3.856 4.066 7.497", "Si -3.855 5.438 9.406", "Si -1.930 6.798 9.407", "Si -1.927 8.151 11.331", "Si -3.851 4.067 11.325", "Si -3.848 5.418 13.252", "Si -1.923 6.779 13.249", "Si -1.921 8.130 15.175", "Si -3.845 4.047 15.173", "Si -3.842 5.398 17.100", "Si -1.917 6.759 17.094", "Si 1.919 2.726 7.498", "Si -3.855 9.510 7.498", "Si 3.844 5.438 9.406", "Si -5.780 6.798 9.406", "Si 1.923 2.706 11.331", "Si -3.851 9.512 11.326", "Si 3.851 5.418 13.254", "Si -5.773 6.779 13.251", "Si 1.929 2.686 15.179", "Si -3.845 9.492 15.175", "Si 3.857 5.399 17.104", "Si -5.767 6.760 17.101", "Si -1.930 2.726 7.497", "Si -0.006 4.066 7.498", "Si -0.006 5.438 9.407", "Si 1.919 6.797 9.406", "Si -1.926 2.706 11.331", "Si -0.002 4.067 11.326", "Si 0.001 5.418 13.253", "Si 1.926 6.779 13.251", "Si -1.920 2.686 15.178", "Si 0.005 4.047 15.174", "Si 0.008 5.398 17.102", "Si 1.933 6.760 17.100", "H -1.930 7.302 6.282", "H -3.857 4.933 6.281", "H -5.780 7.303 6.281", "H -3.855 10.377 6.281", "H -1.929 1.858 6.281", "H -0.006 4.934 6.281", "Si -1.915 8.111 19.020", "Si -3.840 4.027 19.021", "Si -3.837 5.378 20.948", "Si -1.912 6.739 20.937", "Si -1.910 8.091 22.859", "Si -3.835 4.006 22.868", "Si -3.832 5.355 24.796", "Si -1.909 6.716 24.770", "Si -1.910 8.068 26.686", "Si -3.832 3.977 26.713", "Si -3.834 5.321 28.641", "Si -1.916 6.682 28.580", "Si -1.928 8.036 30.481", "Si -3.859 3.933 30.556", "Si 1.936 2.667 19.029", "Si -3.839 9.473 19.027", "Si 3.863 5.380 20.957", "Si -5.760 6.741 20.952", "Si 1.943 2.648 22.883", "Si -3.832 9.456 22.881", "Si 3.872 5.364 24.814", "Si -5.751 6.725 24.808", "Si 1.954 2.633 26.740", "Si -3.824 9.445 26.744", "Si 3.882 5.358 28.684", "Si -5.732 6.708 28.667", "Si 1.984 2.623 30.595", "Si -3.812 9.459 30.629", "Si -1.914 2.667 19.029", "Si 0.011 4.028 19.023", "Si 0.014 5.379 20.951", "Si 1.939 6.742 20.951", "Si -1.907 2.648 22.881", "Si 0.018 4.009 22.873", "Si 0.022 5.361 24.799", "Si 1.947 6.724 24.806", "Si -1.899 2.630 26.737", "Si 0.027 3.992 26.722", "Si 0.030 5.348 28.644", "Si 1.953 6.714 28.670", "Si -1.895 2.628 30.603", "Si 0.059 3.953 30.547", "Si -3.883 5.300 32.467", "Si -1.901 6.523 32.265", "Si -1.876 8.428 34.868", "Si -3.738 4.184 34.546", "Si -3.776 5.557 36.469", "Si -1.847 6.969 36.688", "Si -3.815 4.191 38.428", "Ni -1.882 8.265 38.622", "Si -3.803 7.040 38.608", "Ni -3.811 5.563 40.383", "Si -5.744 4.245 40.364", "Si -5.747 6.907 40.407", "Ni -1.894 8.305 42.297", "Si -3.818 6.953 42.254", "Si -3.823 9.635 42.259", "Si 3.898 5.418 32.569", "Si -5.722 6.778 32.573", "Si 1.981 2.724 34.526", "Si -3.865 9.627 34.580", "Si -0.005 0.111 36.484", "Si -5.733 6.937 36.540", "Si -3.816 9.626 38.434", "Ni 1.958 2.780 38.533", "Si 0.025 1.578 38.595", "Ni 0.022 0.108 40.392", "Si 1.953 4.213 40.307", "Si -1.897 1.464 40.404", "Ni 1.951 2.854 42.268", "Si 0.023 1.505 42.250", "Si 0.028 4.189 42.240", "Si 0.080 5.303 32.453", "Si 1.944 6.755 32.563", "Si -1.905 2.707 34.511", "Si 0.028 4.061 34.460", "Si 0.034 5.488 36.401", "Si -1.932 1.513 36.548", "Si 0.031 4.170 38.390", "Ni -1.909 2.790 38.535", "Si 0.022 7.024 38.589", "Ni 0.028 5.541 40.356", "Si -1.900 4.216 40.309", "Si -1.885 6.906 40.442", "Ni -1.902 2.858 42.268", "Si 0.027 6.942 42.241", "Si -3.819 4.197 42.256", "Ni 0.029 5.576 44.124", "Si -1.898 4.225 44.146", "Si -1.892 6.920 44.168", "Ni -1.894 2.848 46.049", "Si 0.031 6.933 46.032", "Si -3.814 4.198 46.029", "Ni 0.041 5.554 47.910", "Si -1.887 4.201 47.944", "Si -1.882 6.905 47.936", "Ni -1.880 2.814 49.835", "Si 0.044 6.898 49.828", "Si -3.803 4.180 49.819", "Ni 0.048 5.527 51.719", "Si -1.877 4.179 51.719", "Si -1.877 6.875 51.719", "Ni -1.876 2.805 53.607", "Si 0.049 6.901 53.607", "Si -3.801 4.153 53.607", "Ni 0.027 0.137 44.136", "Si 1.952 4.223 44.146", "Si -1.894 1.479 44.155", "Ni 1.959 2.847 46.049", "Si 0.030 1.492 46.038", "Si 0.037 4.196 46.023", "Ni 0.040 0.111 47.914", "Si 1.963 4.202 47.944", "Si -1.882 1.461 47.932", "Ni 1.970 2.815 49.835", "Si 0.044 1.455 49.830", "Si 0.046 4.180 49.817", "Ni 0.048 0.083 51.719", "Si 1.972 4.179 51.719", "Si -1.877 1.431 51.719", "Ni 1.974 2.805 53.607", "Si 0.049 1.457 53.607", "Si 0.049 4.153 53.607", "Ni -3.821 5.583 44.135", "Si -5.747 4.230 44.161", "Si -5.745 6.921 44.157", "Ni -1.891 8.293 46.057", "Si -3.816 6.935 46.038", "Si -3.813 9.641 46.029", "Ni -3.809 5.556 47.914", "Si -5.736 4.203 47.949", "Si -5.732 6.905 47.933", "Ni -1.879 8.259 49.838", "Si -3.805 6.899 49.830", "Si -3.804 9.624 49.819", "Ni -3.802 5.527 51.719", "Si -5.727 4.179 51.719", "Si -5.727 6.875 51.719", "Ni -1.876 8.249 53.607", "Si -3.801 6.901 53.607", "Si -3.801 9.598 53.607", "O -1.902 7.382 33.635"]}, "run_times": ["r²SCAN relaxation in our DFT code, 35 runs (183 to 184 atoms): 166 to 1,018 s each on 16 vCPUs (AMD EPYC).", "search of the dopant's sites with the learned potential PET-MAD (183 atoms): 1,143 s on 16 vCPUs (AMD EPYC).", "r²SCAN single point in our DFT code, 22 runs (2 to 184 atoms): 3 to 533 s each on 16 vCPUs (AMD EPYC).", "HSE06 single point in our DFT code, 10 runs (183 to 184 atoms): 323 to 437 s each on 32 vCPUs (AMD EPYC).", "r²SCAN relaxation in our DFT code, 5 runs (366 to 367 atoms): 145 to 474 s each on 32 vCPUs (AMD EPYC).", "r²SCAN single point in our DFT code, 4 runs (366 to 367 atoms): 187 to 466 s each on 32 vCPUs (AMD EPYC).", "r²SCAN band edges of a bulk crystal in our DFT code, 2 runs (2 atoms): 5 s each on 16 vCPUs (AMD EPYC).", "HSE06 band edges of a bulk crystal in our DFT code (2 atoms): 7 s on 16 vCPUs (AMD EPYC)."]}